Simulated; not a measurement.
{"formula": "LaNi2GeAs", "space_group": "P4/nmm", "property": "optical response and colour of a metal", "method": {"name": "r²SCAN", "program": "dft", "known_error": "In our tests on 21 metals, its reflectance near 633 nm missed the measured one by 4 percentage points in the median, but by 19 to 28 in copper, TiN and AuAl₂, and in an earlier test by 38 in VN."}, "notes": ["The spectrum is that of independent particles, without local fields or spin–orbit coupling. The free electrons' damping isn't calculated, but taken as 0.1 eV. The transitions between bands are smeared by 0.1 eV, and their lifetimes, which would smooth peaks and dips, are left out.", "A reflectance is a flat surface's at normal incidence, and the colour is that of its mirror reflection in daylight. They and ε are means over polarisations. The film is free-standing and has that mean ε, and the sunlight is AM1.5G. The sphere is far smaller than the wavelength, and a value for a range is a mean over photon energy. The dip is the lowest clear local minimum from 390 to 750 nm, and its place is only rough.", "r²SCAN misplaces the f levels of La, so the transitions from or to them are unreliable.", "The lowest plasmon is taken as the first energy at which ε₁ rises through zero with an ε₂ under 2, or under 5 if that zero is sharp. The strongest peak of energy loss can lie far higher. Over 8 eV ε₁ often grazes zero, so the plasmon can be many eV wide, and another zero could have counted. Its energy hasn't been tested against measurement."], "values": {"unscreened_plasma_energy_of_free_electrons_eV": 4.39, "least_unscreened_plasma_energy_over_polarisations_eV": 3.68, "polarisation_of_plasmon_and_onset": "across c", "lowest_plasmon_eV": 15.51, "interband_onset_eV": null, "reflectance_percent": {"450 nm": 39, "550 nm": 45, "633 nm": 43, "650 nm": 42}, "permittivity_at_633_nm": {"ε1": 3.0, "ε2": 13}, "dip_in_reflectance": {"wavelength_nm": 670, "reflectance_percent": 42}, "interband_ε2": {"0.5 eV": 44, "0.75 eV": 33, "1 eV": 22, "1.25 eV": 16, "1.5 eV": 14, "2 eV": 13, "3 eV": 10, "5 eV": 8.3}, "colour_CIELAB": {"L*": 72, "a*": -1, "b*": 5, "C*": 6}, "sunlight_absorbed_by_an_opaque_piece_percent": 47, "daylight_through_a_10_nm_film_percent": 34, "width_of_hyperbolic_range_eV": 0.0, "absorption_of_a_small_sphere_in_water_um2_per_um3": {"400 to 700 nm": 18, "700 to 1350 nm": 9.0}, "mean_interband_ε2_from_800_to_2500_nm": 24}, "structure": {"origin_choice": 2, "cell": {"a": 4.166, "c": 9.728}, "sites": [["La", "2c", 0.25, 0.25, 0.2467], ["Ni", "2a", 0.75, 0.25, 0], ["Ni", "2c", 0.25, 0.25, 0.6232], ["Ge", "2b", 0.75, 0.25, 0.5], ["As", "2c", 0.25, 0.25, 0.872]], "relaxed_in": "r²SCAN", "starting_structure": "a calculated one from the Open Quantum Materials Database"}, "ground_state": {"method": "r²SCAN", "program": "dft", "energy_above_hull_meV_per_atom": 37, "magnetic_order": "none"}, "notes_on_the_results": {"notes": ["The free electrons' plasma energy is 4.39 eV (4.7 across c and 3.7 along c). The plasmon is given for light polarised across c, where the crystal conducts best. That polarisation's ε₁ first rises through zero at 1.71 eV, but with an ε₂ of 14 that is too damped to count as a plasmon. The lowest zero that is sharp, or has little loss, is the plasmon at 15.51 eV.", "Up to 8 eV, the mean ε₂ of the transitions between bands has local peaks of 13 at 4.3 eV and 9.6 at 6.2 eV. For light polarised across c, the ε₂ of the transitions between bands is already over 1 at 0.3 eV, the lowest energy that is looked at, so no onset is given. A clear window, in which it stays under 1 just above the plasmon, is looked for only where the plasmon lies under 5 eV.", "At 633 nm, by axis, ε is 2.0 + 16i across c and 5.0 + 8.4i along c. Depending on the polarisation, it reflects 48% across c and 33% along c, a contrast of 15 points.", "Between 0.5 and 5 eV, a small sphere of it in water absorbs with its most prominent peak at 1.68 eV, where its cross-section for each volume is 15 μm² per μm³ and ε is −0.42 + 7.7i. By 5 eV that cross-section has risen further, to 54. The sphere's plasmon needs ε₁ near −3.5 and a small ε₂.", "From 4.75 eV to 5.36 eV, ε₁ is negative for one polarisation and positive for another, and that is the widest of several such stretches. But to count as hyperbolic it has to be larger in size than ε₂ in both, and no such range is 0.05 eV wide. Within that stretch it comes nearest at 5.16 eV, where ε is −0.63 + 8.4i across c and 1.6 + 7.1i along c."]}, "run_times": {"this_property": ["r²SCAN single point with independent-particle optics (10 atoms, 384 k-points, 192-point k-mesh for the optics, 173 bands, k·p interpolation between the k-points): 1.9 min on 4 vCPUs (AMD EPYC)."]}}